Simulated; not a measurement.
{"material": "amorphous As₃₀Sb₁₅Ga₅Se₅₀", "nominal_atomic_percent": {"As": 30.0, "Ga": 5.0, "Sb": 15.0, "Se": 50.0}, "how_its_cells_were_made": "A learned potential (a NEP) cooled 6 melts of about 100 atoms (starting temperature 1200 K) at 0.7 K/ps, under 0.3 GPa, and another, PET-MAD, annealed them. VASP, in r²SCAN+rVV10 without spin, then relaxed each glass's atoms and volume at 0 K. The melts were cooled under a load, which was chosen to bring six trial glasses near their measured densities. So fast a quench leaves more disorder than a real glass has, and the composition may really crystallise or unmix.", "cell": "Number 6 of 6. One cell's values scatter about the glass's.", "atoms_in_the_cell": {"As": 30, "Ga": 5, "Sb": 15, "Se": 50}, "structure": {"method": "A learned potential's quench, last relaxed in r²SCAN+rVV10 by our DFT code.", "cubic_cell_side_angstrom": 14.233, "positions_angstrom": {"As": [[10.76, 11.14, 8.35], [9.46, 13.48, 5.11], [11.07, 2.27, 2.19], [11.18, 6.68, 5.79], [1.61, 8.97, 3.84], [10.65, 5.4, 1.79], [3.98, 9.5, 4.34], [11.29, 12.73, 14.1], [11.59, 13.28, 7.36], [9.83, 7.76, 3.94], [0.24, 4.55, 12.3], [9.93, 7.2, 12.22], [13.69, 10.22, 1.18], [12.34, 4.16, 3.17], [8.47, 6.48, 8.65], [6.7, 6.37, 12.62], [11.22, 12.61, 2.34], [7.24, 1.86, 9.54], [7.75, 2.5, 2.4], [13.95, 3.18, 10.28], [12.26, 0.12, 9.5], [3.87, 11.52, 7.27], [2.41, 8.55, 13.34], [4.7, 9.63, 2.01], [8.21, 3.55, 0.19], [4.42, 9.96, 12.82], [7.6, 11.86, 5.75], [3.6, 12.5, 4.87], [10.77, 4.32, 5.08], [13.95, 12.97, 6.79]], "Ga": [[7.0, 11.9, 2.18], [12.64, 9.64, 5.5], [0.31, 11.05, 8.23], [10.63, 3.46, 8.58], [2.63, 12.21, 10.54]], "Sb": [[11.82, 2.54, 13.82], [2.65, 7.07, 11.06], [13.89, 5.35, 8.69], [11.48, 12.04, 10.77], [1.19, 1.2, 4.2], [5.05, 4.45, 3.32], [5.44, 1.8, 12.4], [8.27, 10.65, 12.41], [3.76, 12.11, 0.07], [3.82, 7.25, 1.0], [2.5, 5.08, 6.01], [5.96, 8.57, 7.23], [2.66, 2.3, 0.9], [3.27, 2.58, 8.47], [6.42, 1.01, 7.07]], "Se": [[5.86, 0.09, 10.54], [8.3, 7.54, 14.02], [7.06, 9.54, 2.46], [4.37, 10.49, 10.56], [2.85, 5.2, 8.6], [8.98, 12.74, 11.12], [8.7, 1.38, 5.76], [2.88, 13.36, 8.41], [0.16, 7.23, 10.54], [8.0, 1.64, 13.02], [11.57, 5.23, 9.96], [11.38, 7.64, 2.07], [1.87, 6.9, 2.61], [13.65, 12.25, 14.09], [8.92, 13.44, 2.57], [12.14, 3.17, 6.69], [4.78, 7.41, 5.12], [10.49, 9.98, 4.47], [0.24, 2.4, 13.58], [12.55, 9.55, 7.96], [2.65, 4.77, 12.33], [7.64, 4.6, 3.55], [4.91, 4.11, 5.87], [5.62, 3.54, 10.39], [3.36, 0.54, 5.42], [13.79, 11.65, 4.79], [6.22, 12.99, 0.22], [1.97, 0.06, 1.82], [2.91, 13.66, 12.45], [6.06, 6.63, 8.93], [10.22, 10.58, 14.23], [1.24, 2.87, 6.62], [0.45, 11.24, 10.59], [12.26, 0.41, 3.13], [2.15, 9.81, 7.22], [5.32, 2.0, 2.43], [8.54, 5.33, 11.44], [0.03, 8.59, 13.74], [11.79, 5.12, 13.93], [5.99, 13.0, 4.27], [1.65, 10.65, 2.08], [8.41, 8.08, 6.72], [13.39, 7.36, 5.12], [9.3, 8.97, 10.67], [7.11, 12.85, 7.84], [1.74, 1.82, 10.34], [6.07, 4.57, 14.14], [10.3, 1.44, 9.9], [8.48, 4.23, 7.73], [1.95, 3.49, 3.11]]}}, "density": {"method": "The volume that VASP's r²SCAN+rVV10 gave after the learned potential's quench.", "known_error": "It was about 4% under the measured density in 32 chalcogenide glasses and films.", "g_per_cm3": 4.82}, "thermal_conductivity": {"method": "Calculated by the harmonic theory of Allen and Feldman, in r²SCAN+rVV10 without spin, by our plane-wave PAW DFT code. That relaxed the cell's atoms again at its volume, to 0.003 eV/Å, and found its force constants by perturbation theory, at 420 eV and Γ. They were interpolated to 4×4×4 wavevectors, with the long-ranged forces of the Born charges. A mode's diffusivity sums its couplings to the others by the heat flux, and we gave that sum's delta function a Gaussian's standard deviation of 0.38 meV, which is four spacings of the lower half of the modes. The modes have Bose–Einstein statistics, and the structure is frozen at every temperature. Anharmonicity, the long free paths of sound waves, any electrons' heat and a film's interfaces are left out.", "known_error": "It usually reads low, and it failed its check on changes. For about 35 chalcogenide glasses and films at room temperature, it gave a median of about 0.75 of the measured value, and 0.6 to 1.15 for eight in ten. Most bulk selenides read about 0.7, as did Ge₂Sb₂Te₅, the best-measured film, while one laboratory's films and two Te-rich glasses mostly read high. It followed the changes among bulk Ge–Ga–Se glasses, but among like tellurides it did worse than assuming none. Other temperatures are unchecked, and many such glasses soften or crystallise below 600 K.", "cautions": ["Some of these results are doubtful; see the notes after them."], "at_300_k_w_per_m_k": 0.152, "along_x_y_and_z_at_300_k_w_per_m_k": [0.135, 0.14, 0.181], "by_temperature_w_per_m_k": {"100 K": 0.137, "150 K": 0.146, "200 K": 0.149, "250 K": 0.151, "300 K": 0.152, "400 K": 0.153, "500 K": 0.154, "600 K": 0.154}, "notes_on_the_results": {"cautions": ["In this cell, some interpolated modes away from Γ are imaginary, and are left out."]}}, "dielectric_response": {"method": "Perturbation theory in r²SCAN+rVV10 by our DFT code, on one shifted k-point, with the ions' part from the harmonic modes at Γ. One soft mode can dominate that part in a cell.", "known_error": "These weren't checked against measurements, and defect levels in a quenched cell's gap can inflate them. In 99 chalcogenide cells the electronic constant was a median 6% above that of a method in VASP, and the static one 9%. In this cell, the program warned that the k-points may be too few for this response.", "electronic_dielectric_constant": 10.1, "static_dielectric_constant": 46.1, "mean_born_charges_e": {"As": 1.0, "Ga": 2.61, "Sb": 2.53, "Se": -1.62}}, "run_times": ["r²SCAN+rVV10 relaxation, perturbation theory with a field and Allen–Feldman sums in our DFT code (100 atoms): 3,566 s on 16 vCPUs (AMD EPYC)."]}